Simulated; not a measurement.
{"formula": "Rb2PbUTe4", "space_group": "P2/m", "property": "relaxed structure and formation energy", "method": {"name": "r²SCAN+rVV10", "program": "dft", "known_error": "On compounds of Pa to Cm in our tests, with or without rVV10, it missed over 50 measured formation enthalpies by 0.07 to 0.08 eV per atom and 147 volumes by 2.2% on average. Its competing phases and elements may have used any of our builds. Put on one zero, their energies agreed within 0.13 meV per atom in nine of ten, but about one magnetic run in fifty ended in another state."}, "notes": ["A learned potential took the relaxation's first steps, and DFT finished it. No distortion of lower symmetry was looked for, except any that an order of spins or orbitals brings, so the crystal may be unstable against one.", "The values with spin–orbit coupling rest on a further run, with no atom moved and the spins started along c. All the others leave it out. With Pa to Cm we haven't tested the coupling's effect on the formation energy against measurement, and it can differ much between functionals and between programs.", "The hull is built from a list of measured and predicted phases of these elements, in the same method. Most of those were relaxed by a learned potential and then loosely by DFT, which in a few left the potential's cell as it was.", "In our tests the cohesive energies of Th to Cm missed by up to 1 eV per atom.", "Without spin–orbit coupling, which lowers free atoms of Tl, Pb, Bi and Po, the cohesive energy is too high.", "A label such as Rb1 counts that element's sites, in the structure's order.", "The formation energy is relative to bcc Rb, fcc Pb, α-U and trigonal Te.", "Our list of phases has no other structure of this formula, so none was compared.", "A partly filled 5f shell has several states in r²SCAN, and a calculation can end in one that is up to 0.1 eV per atom above the lowest, with another gap and another ranking of the magnetic orders.", "The moments on uranium are the spins alone, without the orbital moment, which opposes the spin and is usually as large or larger. The real moments on uranium, and their order, may be quite different, or they may vanish.", "Uranium has no stable isotope, so this crystal is radioactive.", "Its gap is called direct or indirect in the zone of the magnetic cell, which is twice as large as the crystal's primitive cell and folds its bands.", "With moments on an open 5f shell, the gap in r²SCAN+rVV10 was typically one to two thirds of HSE06's in our tests, both without spin–orbit coupling, which may narrow them.", "With spin–orbit coupling a gap in r²SCAN+rVV10 is usually too narrow, so it needn't be nearer the real one than the gap without.", "r²SCAN+rVV10 can choose the wrong magnetic order, or give one to a crystal that really has none."], "caution": "Some of these results are doubtful; see the notes after them.", "values": {"formation_energy_eV_per_atom": -1.048, "energy_above_hull_meV_per_atom": 0, "cohesive_energy_eV_per_atom": 3.65, "band_gap_eV": 0.52, "gap_is_direct": false, "least_direct_gap_eV": 0.78, "density_g_per_cm3": 6.03, "volume_Å3_per_atom": 38.8, "magnetic_order": "antiferromagnetic", "kind_of_order_is_decided_in_this_method": false, "net_moment_μB_per_formula_unit": 0.0, "formation_energy_with_spin_orbit_eV_per_atom": -1.021, "band_gap_with_spin_orbit_eV": 0.36, "dimensions_of_bonding": 3, "is_polar": false, "nearest_neighbours_Å": {"U–Te": 3.03, "Pb–Te": 3.24, "Rb–Te": 3.56}, "neighbours": {"Rb1": "6 Te (4 at 3.70 and 2 at 3.74 Å) [RbTe₆ octahedron, angles 78 to 102°]", "Rb2": "6 Te (2 at 3.56 and 4 at 3.59 Å) [RbTe₆ octahedron, angles 76 to 104°]", "Pb": "6 Te (2 at 3.24 and 4 at 3.25 Å) [PbTe₆ octahedron, angles 83 to 97°]", "U": "6 Te (2 at 3.03 and 4 at 3.13 Å) [UTe₆ octahedron, angles 85 to 95°]", "Te1": "1 U at 3.03 Å, 2 Pb at 3.25 Å and 3 Rb (2 at 3.59 and 1 at 3.74 Å)", "Te2": "2 U at 3.13 Å, 1 Pb at 3.24 Å and 3 Rb (1 at 3.56 and 2 at 3.70 Å)"}, "lowest_mixture_of_other_formulas": [{"formula": "Rb3PbU2Te6", "space_group": "C2/m", "share_of_atoms": 0.5, "formation_energy_eV_per_atom": -1.131, "structure_is_from": "Alexandria"}, {"formula": "Rb3Pb2UTe6", "space_group": "C2/m", "share_of_atoms": 0.5, "formation_energy_eV_per_atom": -0.958, "structure_is_from": "Alexandria"}], "energy_above_that_mixture_meV_per_atom": -3}, "structure": {"cell": {"a": 8.045, "b": 4.627, "c": 8.735, "beta": 107.33}, "sites": [["Rb", "1a", 0, 0, 0], ["Rb", "1e", 0.5, 0.5, 0], ["Pb", "1f", 0, 0.5, 0.5], ["U", "1g", 0.5, 0, 0.5], ["Te", "2m", 0.2545, 0, 0.7048], ["Te", "2n", 0.2784, 0.5, 0.2975]], "relaxed_in": "r²SCAN+rVV10", "before_relaxation": {"source": "a calculated one from the Alexandria database", "space_group": "P2/m", "cell": {"a": 8.152, "b": 4.657, "c": 8.837, "beta": 107.23}, "sites": [["Rb", "1a", 0, 0, 0], ["Rb", "1e", 0.5, 0.5, 0], ["Pb", "1f", 0, 0.5, 0.5], ["U", "1g", 0.5, 0, 0.5], ["Te", "2m", 0.2553, 0, 0.7023], ["Te", "2n", 0.2829, 0.5, 0.3022]]}}, "notes_on_the_results": {"notes": ["Through its 6 Te, Pb shares edges with 2 Pb and 4 U. Through its 6 Te, U shares edges with 4 Pb and 2 U. That count leaves out Rb.", "The relaxed crystal is itself among the listed phases, one from Alexandria.", "The magnetic order is undecided, since the lowest states are too close to rank with confidence.", "Spin–orbit coupling changes the gap by at most a third, and on average narrows the direct gaps by under a third of the least one, so the bands are taken not to be inverted by it."]}, "run_times": {"relaxation_and_ground_state": ["The learned potential PET-OMat, first guess at the structure, which DFT may not use (8 atoms): 16 s on 4 vCPUs (Intel Xeon).", "r²SCAN+rVV10 single point, 9 runs (8 atoms): from 53 s (36 k-points, spin-polarised, light settings) to 1.9 min (32 k-points, spin-polarised) on 4 vCPUs (Intel Xeon), summing to 11 min.", "r²SCAN+rVV10 single point, 4 runs (spin-polarised): from 42 s (16 atoms, 18 k-points, light settings) to 52 s (16 atoms, 24 k-points, light settings) on 16 vCPUs (Intel Xeon), summing to 3.0 min.", "r²SCAN+rVV10 relaxation, 4 runs (spin-polarised): from 68 s (8 atoms, 140 k-points, 2 steps) to 3.7 min (16 atoms, 64 k-points, 2 steps) on 16 vCPUs (Intel Xeon), summing to 10 min.", "r²SCAN+rVV10 single point, 5 runs (spin-polarised, light settings): from 11 s (16 atoms, 24 k-points) to 30 s (32 atoms, 12 k-points) on 16 vCPUs, summing to 1.7 min.", "r²SCAN+rVV10 single point with band energies, 4 runs (16 atoms, spin-polarised): from 76 s (24 k-points, bands at 8 k-points) to 3.0 min (64 k-points, bands at 81 k-points) on 16 vCPUs, summing to 7.5 min.", "r²SCAN+rVV10+SOC single point with band energies, 2 runs (16 atoms, 24 k-points): 54 s (with a search for the band edges over many further k-points) and 1.8 min (bands at 8 k-points) on 16 vCPUs.", "Together these used 7.4 vCPU-hours."]}}